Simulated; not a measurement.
{"formula": "V5Re4", "space_group": "I4/mmm", "property": "electric field gradients and quadrupole couplings", "method": {"name": "r²SCAN", "program": "dft", "known_error": "In our tests on 74 crystals, 83 quadrupole couplings of various elements lay typically 10% from the measured ones, and within 25% four times in five, though small ones can be far off."}, "notes": ["The gradients are for atoms at rest. Vzz is the tensor's principal value of largest size. A coupling is the size of eQVzz/h, for the isotope's tabulated quadrupole moment Q (Stone, IAEA, INDC(NDS)-0833, 2021). A site's number counts its element's sites in the structure's order. The gradients are calculated with harder PAW data than usual, which can change the gradients at elements other than Re by about a tenth.", "Spin–orbit coupling is left out, which can move the gradients at and beside Re. In our tests it moved some heavy elements' by next to nothing, and Bi's in Bi₂Se₃ by over half."], "caution": "Some of these results are doubtful; see the notes after them.", "values": {"sites": {"V1": {"Vzz_1e21_V_per_m2": 0.35, "asymmetry": 0.0, "isotope": "51V", "quadrupole_coupling_size_MHz": 0.437, "highest_NQR_line_MHz": 0.094}, "V2": {"Vzz_1e21_V_per_m2": 0.93, "asymmetry": 0.45, "isotope": "51V", "quadrupole_coupling_size_MHz": 1.17, "highest_NQR_line_MHz": 0.245}, "Re": {"Vzz_1e21_V_per_m2": -4.38, "asymmetry": 0.07, "Vzz_axis": "at right angles to c", "isotope": "187Re", "quadrupole_coupling_size_MHz": 206, "highest_NQR_line_MHz": 61.6}}}, "structure": {"cell": {"a": 9.061, "c": 3.02}, "sites": [["V", "2a", 0, 0, 0], ["V", "8i", 0.3335, 0, 0], ["Re", "8h", 0.3342, 0.3342, 0]], "relaxed_in": "r²SCAN", "starting_structure": "a calculated one from the Alexandria database"}, "ground_state": {"method": "r²SCAN", "program": "dft", "energy_above_hull_meV_per_atom": 45, "magnetic_order": "none"}, "notes_on_the_results": {"notes": ["Among the atoms of Re, Vzz lies along 2 different directions.", "By Löwdin's projections, Re's d orbitals hold 6.02 electrons, and dxy + dx²−y² − (dxz + dyz)/2 − dz² is +0.07, with z along the axis of Vzz. These counts move charge from anions to cations, so they compare only between sites with like neighbours, and to about 0.03 electron. A positive imbalance makes Vzz more positive, but uneven p orbitals, which aren't counted, often outweigh it.", "At V1 and V2, a coarser mesh of k-points may change the gradient by up to a quarter, or by 0.04 × 10²¹ V/m² where it is small."]}, "run_times": {"this_property": ["r²SCAN single point with electric field gradients (9 atoms, 3,645 k-points, 800 eV cutoff): 62 s on 16 vCPUs (Intel Xeon).", "r²SCAN single point with electric field gradients (9 atoms, 1,536 k-points, 800 eV cutoff): 2.6 min on 4 vCPUs (Intel Xeon).", "r²SCAN single point (9 atoms, 768 k-points): 40 s on 4 vCPUs (Intel Xeon).", "Together these used 29 vCPU-minutes."]}}